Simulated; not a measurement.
{"formula": "Ru2ZrSi", "space_group": "Fm-3m", "property": "relaxed structure and formation energy", "method": {"name": "r²SCAN", "program": "dft", "known_error": "On alloys and other crystals with few anions or none in our tests, it missed measured formation enthalpies by 0.05 eV per atom and volumes by 1.5% on average. Its competing phases and elements may have used one too. Put on one zero, their energies agreed within 0.13 meV per atom in nine of ten, but about one magnetic run in fifty ended in another state."}, "notes": ["A learned potential took the relaxation's first steps, and DFT finished it. No distortion of lower symmetry was looked for, except any that an order of spins or orbitals brings, so the crystal may be unstable against one.", "The hull is built from a list of measured and predicted phases of these elements, in the same method. Most of those were relaxed by a learned potential and then loosely by DFT, which in a few left the potential's cell as it was.", "In our tests the cohesive energies of 22 transition metals missed by 0.4 eV per atom on average, and a compound carries its elements' errors in proportion.", "The formation energy is relative to hcp Ru, ω-Zr (lower in r²SCAN than its usual form) and diamond Si.", "Our list of phases has no other structure of this formula, so none was compared.", "The relaxed crystal is itself among the listed phases, one from the Materials Project.", "In an intermetallic compound, boride, carbide or silicide of a transition metal, the gap in r²SCAN can be too wide as well as too narrow."], "caution": "Some of these results are doubtful; see the notes after them.", "structure": {"cell": {"a": 6.176}, "sites": [["Ru", "8c", 0.25, 0.25, 0.25], ["Zr", "4a", 0, 0, 0], ["Si", "4b", 0.5, 0.5, 0.5]], "relaxed_in": "r²SCAN", "before_relaxation": {"source": "a calculated one from the Materials Project", "space_group": "Fm-3m", "cell": {"a": 6.181}, "sites": [["Ru", "8c", 0.25, 0.25, 0.25], ["Zr", "4a", 0, 0, 0], ["Si", "4b", 0.5, 0.5, 0.5]]}}, "values": {"formation_energy_eV_per_atom": -0.794, "energy_above_hull_meV_per_atom": 0, "cohesive_energy_eV_per_atom": 6.53, "band_gap_eV": 0.4, "gap_is_direct": false, "least_direct_gap_eV": 0.5, "density_g_per_cm3": 9.06, "volume_Å3_per_atom": 14.73, "magnetic_order": "none", "dimensions_of_bonding": 3, "is_polar": false, "nearest_neighbours_Å": {"Ru–Si": 2.67, "Ru–Zr": 2.67}, "neighbours": {"Ru": "4 Zr at 2.67 Å, 4 Si at 2.67 Å and 6 Ru at 3.09 Å", "Zr": "8 Ru at 2.67 Å and 6 Si at 3.09 Å", "Si": "8 Ru at 2.67 Å and 6 Zr at 3.09 Å"}, "lowest_mixture_of_other_formulas": [{"formula": "Zr3Ru5Si2", "space_group": "P4/mbm", "share_of_atoms": 0.5, "formation_energy_eV_per_atom": -0.8, "structure_is_from": "Alexandria"}, {"formula": "ZrRu4Si2", "space_group": "Pnma", "share_of_atoms": 0.35, "formation_energy_eV_per_atom": -0.696, "structure_is_by_analogy": true}, {"formula": "ZrRuSi", "space_group": "Ima2", "share_of_atoms": 0.15, "formation_energy_eV_per_atom": -0.999, "structure_is_by_analogy": true}], "energy_above_that_mixture_meV_per_atom": -1}, "notes_on_the_results": {"notes": ["With a gap as narrow as this crystal's, r²SCAN can put the wrong valley lowest, as it does in Ge.", "The ZrRuSi in the mixture lies 10 meV per atom below a measured form, which is in space group P-62m (COD 1527597).", "No moments survive from a start with parallel spins.", "The band gap is indirect, from Γ to X. The least direct gap lies at Γ."]}, "run_times": {"relaxation_and_ground_state": ["The learned potential PET-MAD, first guess at the structure, which DFT may not use (4 atoms): 12 s on 4 vCPUs (AMD EPYC).", "r²SCAN single point, 3 runs (4 atoms): from 5 s (6×6×6 k-mesh, spin-polarised) to 5 s (9×9×9 k-mesh) on 4 vCPUs, summing to 15 s.", "r²SCAN relaxation (4 atoms, 7×7×7 k-mesh, 5 steps): 7 s on 4 vCPUs (Intel Xeon).", "r²SCAN single point with band energies, 2 runs (4 atoms, 7×7×7 k-mesh): 4 s (bands at 73 k-points) and 5 s (bands at 5 k-points) on 4 vCPUs (AMD EPYC).", "Together these used 2.9 vCPU-minutes."]}}